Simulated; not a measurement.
{"formula": "K2OsBr6", "space_group": "I4/mmm", "property": "Bader charges", "method": {"name": "r²SCAN+rVV10, with Bader's analysis of the density", "program": "our DFT code", "known_error": "In our tests on over 100 crystals, our DFT code's and VASP's mean charges of an element differed by 0.01 e in the median, and by about 0.3 e at most, in perchlorates, where our DFT code's match a calculation with all the electrons."}, "notes": ["Sites are numbered by element in the order of the structure's list, and are given only where an element's atoms differ by 0.05 e or more.", "A Bader charge is not an oxidation state: in a salt it's usually smaller, and in an alloy it also counts how the atoms share the space.", "Our own script averages the atoms' charges, and gives any maximum of the density on a bond between two like atoms of a non-metal or metalloid to those atoms.", "The values leave out spin–orbit coupling.", "The remaining notes are on the crystal's structure and ground state.", "The ground state's two gaps alone don't show whether spin–orbit coupling has inverted the bands.", "Without a U, the gap in r²SCAN+rVV10 of a compound with moments on an open d shell can be several times too narrow.", "With spin–orbit coupling a gap in r²SCAN+rVV10 is usually too narrow, unless the bands are inverted, so it needn't be nearer the real one than the gap without.", "The magnetic orders were compared without spin–orbit coupling, which is strong on Os, and can change which is lowest.", "r²SCAN+rVV10 can choose the wrong magnetic order, or give one to a crystal that really has none."], "caution": "The crystal's structure or ground state is in some doubt; see the notes after the results.", "values": {"mean_charges_e": {"K": 0.88, "Os": 1.13, "Br": -0.48}, "charges_of_unlike_sites_e": {"Br1": -0.43, "Br2": -0.51}, "mean_basin_volumes_Å3": {"K": 22.5, "Os": 15.3, "Br": 34.6}}, "structure": {"cell": {"a": 7.466, "c": 9.604}, "sites": [["K", "4d", 0, 0.5, 0.25], ["Os", "2a", 0, 0, 0], ["Br", "4e", 0, 0, 0.2553], ["Br", "8h", 0.2373, 0.2373, 0]], "relaxed_in": "r²SCAN+rVV10", "starting_structure": "a measured one from the Crystallography Open Database"}, "ground_state": {"method": "r²SCAN+rVV10", "program": "our DFT code", "energy_above_hull_meV_per_atom": 5, "magnetic_order": "antiferromagnetic", "kind_of_order_is_decided_in_this_method": false}, "notes_on_the_results": {"notes": ["The remaining notes are on the crystal's structure and ground state.", "The crystal's relaxation began in space group Fm-3m with 9 atoms in the primitive cell, and didn't keep that symmetry.", "The crystal lies 5 meV per atom above another structure of this formula, one from our own calculations in space group P2_1/c.", "The magnetic order is undecided, since the states that were compared may fill their orbitals differently.", "Against the structure on which the magnetic orders were first compared, the lowest one's relaxation strains the crystal by up to 6.0% and shifts atoms by up to 0.12 Å.", "By the formula's charges, its Os has four 5d electrons, and in an octahedron spin–orbit coupling usually leaves such an ion with no moment (J = 0). So the real crystal may well have no moments on Os, and no order of them. In our tests K₂OsBr₆ and Ba₂YIrO₆ kept their moments even with the coupling, though both are really non-magnetic (Warzanowski et al., doi:10.1103/PhysRevB.108.125120, 2023; and Hammerath et al., arXiv:1707.06027, 2017)."]}, "run_times": {"this_property": ["Our DFT code, r²SCAN+rVV10 single point with Bader charges (18 atoms, 72 k-points, spin-polarised): 25 s on 16 vCPUs (AMD EPYC)."]}}